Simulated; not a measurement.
{"formula": "Ba2Sr2Fe4O11", "space_group": "Cmmm", "property": "relaxed structure and formation energy", "method": {"name": "r²SCAN+U (U = 2.5 eV on Fe)", "program": "dft", "known_error": "On oxides and halides with a U in our tests, it missed measured formation enthalpies by 0.03 eV per atom and volumes by 1% on average. Its competing phases and elements may have used any of our builds. Put on one zero, their energies agreed within 0.13 meV per atom in nine of ten, but about one magnetic run in fifty ended in another state."}, "notes": ["A learned potential took the relaxation's first steps, and DFT finished it. No distortion of lower symmetry was looked for, except any that an order of spins or orbitals brings, so the crystal may be unstable against one.", "The hull is built from a list of measured and predicted phases of these elements, in the same method. Most of those were relaxed by a learned potential and then loosely by DFT, which in a few left the potential's cell as it was.", "The energies of the metals with a U, and of O₂, F₂ and Cl₂, each have a shift that is fitted to measured formation enthalpies.", "The states at the Fermi level are averaged over about 0.1 eV.", "A label such as Fe1 counts that element's sites, in the structure's order.", "The formation energy is relative to bcc Ba, fcc Sr (ferromagnetic in r²SCAN, unlike the real metal; the moments lower that metal by about 8 meV per Sr atom), Fe's fitted energy and O₂'s fitted energy.", "Our list of phases has no other structure of this formula, so none was compared.", "r²SCAN+U can choose the wrong magnetic order, or give one to a crystal that really has none."], "caution": "Some of these results are doubtful; see the notes after them.", "values": {"formation_energy_eV_per_atom": -2.296, "energy_above_hull_meV_per_atom": 12, "band_gap_eV": 0.0, "states_at_fermi_level_per_eV_per_atom": 0.09, "unenhanced_sommerfeld_coefficient_mJ_per_K2_per_mol_of_atoms": 0.22, "density_g_per_cm3": 5.82, "volume_Å3_per_atom": 12.75, "magnetic_order": "antiferromagnetic", "kind_of_order_is_decided_in_this_method": true, "net_moment_μB_per_formula_unit": 0.0, "dimensions_of_bonding": 3, "is_polar": false, "nearest_neighbours_Å": {"Fe–O": 1.89, "Sr–O": 2.66, "Ba–O": 2.78}, "neighbours": {"Ba": "12 O at 2.78 to 3.00 Å [BaO₁₂ cuboctahedron]", "Sr": "10 O (6 at 2.66, 2 at 2.69 and 2 at 2.70 Å)", "Fe1": "5 O (2 at 1.89, 1 at 1.92 and 2 at 1.98 Å) [FeO₅ square pyramid]", "Fe2": "6 O at 1.92 to 2.10 Å [FeO₆ octahedron, angles 86 to 94°]", "O1": "2 Fe at 1.92 Å (180° apart) and 4 Sr at 2.70 Å", "O2, O3 and O5": "2 Fe at 1.89 to 2.10 Å (159 to 179° apart), 2 Sr at 2.66 to 2.69 Å and 2 Ba at 2.83 to 3.00 Å", "O4": "2 Fe at 1.92 and 1.96 Å (180° apart) and 4 Ba at 2.78 Å"}, "shortest_distances_of_other_pairs_Å": {"Sr–Fe": 3.31, "Ba–Fe": 3.36, "Sr–Sr": 3.72, "Fe–Fe": 3.83, "Ba–Ba": 3.9, "Ba–Sr": 3.92}, "lowest_mixture_of_other_formulas": [{"formula": "BaFe2O4", "space_group": "Cmc2_1", "share_of_atoms": 0.368, "formation_energy_eV_per_atom": -2.172, "structure_is_from": "the Materials Project"}, {"formula": "Sr2FeO4", "space_group": "I4/mmm", "share_of_atoms": 0.368, "formation_energy_eV_per_atom": -2.517, "structure_is_from": "the Materials Project"}, {"formula": "BaFeO3", "space_group": "R3m", "share_of_atoms": 0.263, "formation_energy_eV_per_atom": -2.208}], "energy_above_that_mixture_meV_per_atom": 12}, "structure": {"cell": {"a": 7.928, "b": 15.663, "c": 3.902}, "sites": [["Ba", "4e", 0.25, 0.25, 0], ["Sr", "4g", 0.2653, 0, 0], ["Fe", "4j", 0, 0.1295, 0.5], ["Fe", "4j", 0, 0.3776, 0.5], ["O", "2c", 0.5, 0, 0.5], ["O", "4i", 0, 0.1066, 0], ["O", "4i", 0, 0.3788, 0], ["O", "4j", 0, 0.2522, 0.5], ["O", "8q", 0.236, 0.1142, 0.5]], "relaxed_in": "r²SCAN+U (U = 2.5 eV on Fe)", "before_relaxation": {"source": "a guess, made by putting other elements into another crystal's structure, and relaxing or resizing it with learned potentials", "space_group": "Cmmm", "cell": {"a": 7.93, "b": 15.585, "c": 3.876}, "sites": [["Ba", "4e", 0.25, 0.25, 0], ["Sr", "4g", 0.2633, 0, 0], ["Fe", "4j", 0, 0.1284, 0.5], ["Fe", "4j", 0, 0.3782, 0.5], ["O", "2c", 0.5, 0, 0.5], ["O", "4i", 0, 0.1084, 0], ["O", "4i", 0, 0.3789, 0], ["O", "4j", 0, 0.2543, 0.5], ["O", "8q", 0.2317, 0.1137, 0.5]]}}, "notes_on_the_results": {"notes": ["Through its 12 O, Ba shares faces with 4 Ba, 2 Sr and 8 Fe, and corners with 4 Ba and 8 Sr. Through its 10 O, Sr shares faces with 2 Ba, 3 Sr and 4 Fe, edges with 1 Sr and 4 Fe, and corners with 8 Ba and 2 Sr. Through its 5 O, Fe1 shares faces with 4 Ba, edges with 4 Sr, and corners with 5 Fe (Fe–O–Fe 159 to 180°). Through its 6 O, Fe2 shares faces with 4 Ba and 4 Sr, and corners with 6 Fe (Fe–O–Fe 169 to 180°).", "The relaxed crystal is itself among the listed phases, one built by analogy with a form of Ba₂Nd₂Fe₄O₁₁.", "Occupations of the d shells' natural orbitals, out of 1 for each spin, with U = 2.5 eV on Fe: Fe1, majority 1.00 × 2, 0.99, 0.98, 0.86 and minority 0.30, 0.26, 0.17, 0.16, 0.14; Fe2, majority 1.00 × 3, 0.96, 0.91 and minority 0.29, 0.23, 0.15, 0.14, 0.13.", "The electrons with a U may settle in several states, and this is the lowest that a search found in this cell.", "Its electrons could fill whole bands, but these overlap the next by at least 1.64 eV.", "The crystal comes out as a metal with its U, which suits insulators: a U favours moments, and an order of charges or orbitals that would open a gap can be missed."]}, "run_times": {"relaxation_and_ground_state": ["The learned potential PET-OMat, first guess at the structure, which DFT may not use (19 atoms): 9 s on 4 vCPUs (Intel Xeon).", "r²SCAN+U single point, 5 runs (spin-polarised): from 14 s (19 atoms, 40 k-points) to 26 s (38 atoms, 12 k-points, light settings) on 4 vCPUs, summing to 99 s.", "r²SCAN+U single point, 33 runs (spin-polarised): from 13 s (19 atoms, 144 k-points, light settings) to 1.9 min (38 atoms, 240 k-points) on 16 vCPUs (AMD EPYC), summing to 17 min.", "r²SCAN+U search for the lowest filling of the orbitals, 2 runs (spin-polarised, light settings): 24 s (38 atoms, 6 k-points) and 33 s (19 atoms, 12 k-points) on 4 vCPUs.", "r²SCAN+U relaxation, 7 runs (spin-polarised): from 31 s (19 atoms, 168 k-points, 6 steps) to 2.4 min (38 atoms, 240 k-points, 5 steps) on 16 vCPUs (AMD EPYC), summing to 7.3 min.", "r²SCAN+U single point (19 atoms, 144 k-points, light settings): 29 s on 4 vCPUs (AMD EPYC).", "r²SCAN+U single point with band energies (38 atoms, 240 k-points, bands at 112 k-points, spin-polarised): 2.4 min on 16 vCPUs (AMD EPYC).", "Together these used 7.2 vCPU-hours."]}}